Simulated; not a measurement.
{"formula": "K2TlInSe4", "space_group": "I-4", "property": "spin–orbit splittings at the band edges", "method": {"name": "r²SCAN with spin–orbit coupling", "program": "dft", "known_error": "In our tests on 11 semiconductors with no atom heavier than tellurium, r²SCAN's split-off energies were typically 5% under the measured ones (in Carrier and Wei, arXiv:cond-mat/0403409), while its gaps are usually too narrow, and its spin splittings have had only one test against measurement (Sakano et al., arXiv:1205.3005)."}, "notes": ["The bands, and so the gap, were made self-consistent with spin–orbit coupling, with no atom moved.", "The remaining notes are on the crystal's structure and ground state.", "The gap in r²SCAN+rVV10 is typically 20 to 30% too narrow, by our tests."], "values": {"r²SCAN_gap_without_the_coupling_eV": 1.27, "r²SCAN_gap_with_the_coupling_eV": 1.25, "valence_top_at": "Γ", "conduction_bottom_at": "Γ", "valence_spin_splitting_meV": 6, "valence_spin_splitting_coefficient_α_eV_Å": 0.13, "conduction_spin_splitting_meV": 0, "conduction_spin_splitting_coefficient_α_eV_Å": "under 0.05"}, "structure": {"cell": {"a": 7.619, "c": 8.837}, "sites": [["K", "2a", 0, 0, 0], ["K", "2c", 0, 0.5, 0.25], ["Tl", "2b", 0, 0, 0.5], ["In", "2d", 0, 0.5, 0.75], ["Se", "8g", 0.1862, 0.2549, 0.6273]], "relaxed_in": "r²SCAN+rVV10", "starting_structure": "a calculated one from the Alexandria database"}, "ground_state": {"method": "r²SCAN+rVV10", "program": "dft", "energy_above_hull_meV_per_atom": 58, "magnetic_order": "none"}, "notes_on_the_results": {"notes": ["Without the coupling, neither edge is a threefold level that lies clear of the other bands, so no split-off energy is given.", "Spins at the valence edge: the band's two branches lie 6.4 meV apart. The edge lies 0.024 Å⁻¹ from Γ, where time reversal makes them meet, and under 1 meV higher than the band there. Near Γ they part by 2αk, with a linear coefficient α of 0.13 eV Å across [0 0 1] and next to nothing along it. The spins turn the opposite way to k as k goes round the point, in Dresselhaus's pattern. Their component along any one axis makes up at most 50% of their squared length, with each direction of k weighted by its splitting squared. Rashba's pattern makes up 0% of the spins' squared length, with the same weights.", "Spins at the conduction edge: the band's two branches lie within 1 meV of each other. Near Γ they have no splitting that is linear in k, or one with a coefficient under 0.05 eV Å. The fit gives about 0.037, which is too small to be resolved here."]}, "run_times": {"this_property": ["r²SCAN single point, 2 runs (8 atoms): 8 s (45 k-points) and 18 s (192 k-points) on 4 vCPUs (Intel Xeon).", "r²SCAN single point with band energies, 2 runs (8 atoms, 45 k-points): 7 s (bands at 3 k-points) and 18 s (bands at 44 k-points) on 4 vCPUs (Intel Xeon).", "r²SCAN+SOC single point with band energies (8 atoms, 45 k-points, with a search for the band edges over many further k-points): 66 s on 16 vCPUs (Intel Xeon).", "Together these used 21 vCPU-minutes."]}}